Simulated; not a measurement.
{"step": "MoOBr2* → MoOBr* + Br*", "face": "tetragonal MoSi₂(112)", "about": "Part of a network of reactions for the thermal atomic layer deposition of MoSi2 on itself. The slab was cut from the crystal at rev-vdW-DF2's lattice (a = 3.215, c = 7.867 Å), and is 8.3 Å thick, with its lowest 57% of atoms held and Si outermost. In rev-vdW-DF2 it had the lowest surface energy of 19 endings of 9 low-index faces that aren't polar, each in its smallest cell, at chemical potentials midway between those of the film's equilibria with its two neighbouring solids. In rev-vdW-DF2's tests of this slab with Cl, CO and an adatom, a finer k-mesh than the energies' moved an energy of adsorption by up to 0.02 eV (1.8%), a wider cell (where the site was the same) by 0.03 eV (2.3%), and more held layers by 0.09 eV (7.4%), where the percentages are of those energies' mean size. Its outer atoms shift off their symmetric places, in patterns that lie within 0.02 eV a cell of one another. The film is taken to be this form of the crystal, though it may grow in another, or be amorphous.", "method": "Plane-wave PAW DFT in our DFT code. rev-vdW-DF2 made the structures and vibrations, from starts that learned potentials proposed, and r²SCAN+rVV10, optB88-vdW and RPBE are single points on those structures. optB88-vdW is close kin to rev-vdW-DF2, so their agreement shows little, and RPBE has no dispersion, so it binds large fragments too weakly. A star marks what is adsorbed. Each fragment is alone in its cell on a clean face, where a film that grows is crowded and rough. Energies are electronic, with no zero-point energy unless they say so. The slab is Mo24Si60, with its lowest 48 atoms held, in a cell of 1.24 nm² by 25 Å, with a dipole correction. Its k-mesh is 2×2 shifted for structures and 3×3 for energies, which are extrapolated from a Gaussian smearing of 0.2 eV. Each energy had a search for lower electronic states. rev-vdW-DF2's also tested for a magnet, and the other methods have spin only where it found one. Wavenumbers are with the slab held still, so by the reduced mass the stretch of a bond to one of its atoms is too low, by up to about half where that atom is much the lighter. Reactants and products are each at their lowest found, and apart, from runs that aren't among those timed here. Atoms count as bonded within 1.22 times the sum of their covalent radii plus 0.1 Å, and hollows of different stacking aren't told apart.", "search": "The learned potential PET-MAD began 18 scans and 40 guesses with the bonds half made, and refined the lowest, which it also tried at 24 other places. Another learned potential climbed from 32 copies of the lowest tops. DFT tried 3 of the lowest paths, and a lower one may exist. Moves between sites and conformers are taken to be faster than the step. One calculator jumped between all these structures, which is the likely cause of any warning on its trajectory's energy.", "known_errors": ["Against 15 barriers of small molecules on Ru, Rh, Ir and NiAl, derived from measurements (three are those of functionals that match molecular beams, one of them RPBE), the mean absolute error was 0.41 eV (46% of the mean size) in rev-vdW-DF2, 0.50 (55%) in r²SCAN+rVV10, 0.35 (39%) in optB88-vdW and 0.16 (18%) in RPBE. On average rev-vdW-DF2 put the 7 from the gas 0.56 eV (77%) too low, the 5 splittings on the surface 0.29 eV (31%) too low and the 3 recombinations 0.28 eV (22%) too high. In rev-vdW-DF2, 29 differences between them of over 0.2 eV (0.87 on average) were 58% off, and 86% had the right sign. So rev-vdW-DF2 missed our pass mark (0.2 eV and 25%, with differences under 50% off and 85% right in sign). RPBE met it. Trends between faces are barely tested. No measured case had a halogen, a precursor or a large ligand, or was on Mo or a silicide.", "In all 26 whole reactions that were checked against tabulated enthalpies (of metal halides, carbonyls and RuO₄), all four methods put the way from the gaseous precursor to the film too far uphill, by a mean 1.6 to 1.9 eV a molecule (47% to 57% of the mean size). Their spread doesn't show this error, and how it's shared among the steps is unknown.", "A random 162 steps were searched again on PET-MAD alone, about three times as hard and from another seed. In rev-vdW-DF2 its top was over 0.1 eV lower (about 14% of a typical barrier) in 24, and that much higher in 11. Only 10 of the lower ones were converged saddles that lead to the products, and those were at most 0.5 eV lower.", "As a test of the program alone, VASP made r²SCAN+rVV10 single points on the same structures for 1099 steps of smaller fragments without spin. Its barriers differed from our DFT code's by a mean 0.004 eV (0.6% of their mean size), and by at most 0.03."], "outcome": "On the lowest proposed path DFT found no saddle, and its start relaxed straight to the products. The top is no stationary point: DFT relaxed it with its reacting coordinates held where PET-MAD's path was highest, and with springs on any other bond within the adsorbate that was about to part.", "top_above_the_reactants_eV": {"rev-vdW-DF2": -0.06, "r²SCAN+rVV10": 0.04, "optB88-vdW": -0.09, "RPBE": -0.23, "range": "0.27 eV, 257% of their mean size (0.13 eV without RPBE)"}, "reaction_energy_eV": {"rev-vdW-DF2": -0.6, "r²SCAN+rVV10": -0.59, "optB88-vdW": -0.64, "RPBE": -0.92, "range": "0.33 eV, 48% of their mean size (0.05 eV without RPBE)", "signs": "agree"}, "rates": {"about": "By transition-state theory, at kT/h over the highest in free energy of the top and the two sides, with no tunnelling, diffusion or count of equivalent paths. Where two fragments meet, a constant is per site, and is to be multiplied by both coverages. The adsorbate's atoms vibrate harmonically on a rigid slab, with imaginary modes and those under 50 cm⁻¹ raised to that, which understates the entropy of what is loosely bound.", "°C": [200, 300, 400], "forward": {"rev-vdW-DF2_zero_point_change_to_the_top_eV": -0.01, "rev-vdW-DF2_prefactor_over_the_top_at_300_°C_per_s": "2.2e+12", "log10_rate_constant_per_s": {"rev-vdW-DF2": [13.0, 12.9, 12.9], "r²SCAN+rVV10": [12.0, 12.1, 12.1], "optB88-vdW": [13.0, 13.1, 13.0], "RPBE": [13.0, 13.1, 13.1], "range": [1.0, 1.0, 1.0], "range_without_RPBE": [1.0, 1.0, 0.9]}}, "backward": {"rev-vdW-DF2_zero_point_change_to_the_top_eV": 0.0, "rev-vdW-DF2_prefactor_over_the_top_at_300_°C_per_s": "1.0e+12", "log10_rate_constant_per_s": {"rev-vdW-DF2": [6.2, 7.3, 8.0], "r²SCAN+rVV10": [5.4, 6.6, 7.4], "optB88-vdW": [5.9, 7.2, 8.0], "RPBE": [2.9, 4.7, 5.9], "range": [3.3, 2.6, 2.1], "range_without_RPBE": [0.8, 0.7, 0.6]}}}, "in_rev-vdW-DF2": {"apart": {"MoOBr2*": "Mo to 2 Mo and 4 Si; Br to 1 Si; O to 1 Mo and 1 Si", "MoOBr*": "Mo to 2 Mo and 5 Si; O to 1 Si", "Br*": "Br to 1 Si"}, "along_the_path": {"top": {"eV_against_the_top_on_the_structures_mesh": 0.0, "parting_Mo1–Br3_Å": 3.33, "bonded": "Mo to 2 Mo and 5 Si; Br to 1 Si; O to 1 Si"}, "after": {"eV_against_the_top_on_the_structures_mesh": -0.14, "parting_Mo1–Br3_Å": 3.96, "bonded": "Mo to 2 Mo and 5 Si; Br to 1 Si; O to 1 Si"}}, "at_the_top": {"bonds_to_the_slab_Å": {"Mo1–Si(s)": [2.48, 2.55, 2.58, 2.71, 2.8], "Mo1–Mo(s)": [3.09, 3.28], "Br3–Si(s)": [2.32], "O4–Si(s)": [1.66]}, "own_bonds_Å": {"Mo1–Br2": 2.51, "Mo1–O4": 1.98}, "bader_charge_e": -1.55, "bader_charges_e": {"Mo1": 0.83, "Br2": -0.45, "Br3": -0.6, "O4": -1.33}, "work_function_eV": {"clean": 4.58, "with_it": 5.21}, "d_band_centre_of_the_bonded_atoms_when_clean_eV": -0.28, "largest_move_of_a_slab_atom_Å": 0.25, "wavenumbers_cm-1": "13i 32 50 84 109 155 174 182 220 238 484 630", "structure_Å": "Mo1 0.00 0.00 0.80; Br2 0.61 1.74 2.51; Br3 -2.83 0.47 2.51; O4 0.45 -1.80 1.49; Si(s) -0.17 0.02 -1.74; Mo(s) -0.96 2.45 -1.16; Mo(s) 2.26 -0.75 -1.16; Si(s) -1.78 -1.59 -0.49; Si(s) 1.46 1.59 -0.42; Si(s) -2.40 0.75 0.25; Si(s) 0.92 -2.55 0.09"}}, "notes": ["In rev-vdW-DF2, optB88-vdW, RPBE the top lies below the reactants or the products, so the barrier is only the rise to the higher of those."], "run_times": ["a search for a fragment's poses with the learned potential PET-MAD (88 atoms): 643 s on 16 vCPUs (AMD EPYC).", "a search for a step's saddles with the learned potential PET-MAD (88 atoms): 566 s on 16 vCPUs (AMD EPYC).", "rev-vdW-DF2 search for a saddle and its ends in our DFT code, with the learned potential PET-MAD choosing the steps, 2 runs (88 atoms): 1,159 to 1,859 s each on 16 vCPUs (AMD EPYC).", "rev-vdW-DF2 relaxation of a slab in our DFT code (84 atoms): 23 s on 16 vCPUs (AMD EPYC).", "rev-vdW-DF2 single point on a slab in our DFT code, with a search for lower electronic states, 3 runs (84 to 88 atoms): 16 to 243 s each on 16 vCPUs (AMD EPYC).", "r²SCAN+rVV10 single point on a slab in our DFT code, with a search for lower electronic states, 2 runs (84 to 88 atoms): 92 to 171 s each on 16 vCPUs (AMD EPYC).", "optB88-vdW single point on a slab in our DFT code, with a search for lower electronic states, 2 runs (84 to 88 atoms): 29 to 65 s each on 16 vCPUs (AMD EPYC).", "RPBE single point on a slab in our DFT code, with a search for lower electronic states, 2 runs (84 to 88 atoms): 35 to 41 s each on 16 vCPUs (AMD EPYC).", "searches for saddles and their ends with a learned potential, and not DFT (88 atoms): 22 s on one shared H100.", "rev-vdW-DF2 force constants of an adsorbate by finite differences in our DFT code (88 atoms): 389 s on 16 vCPUs (Intel Xeon)."]}